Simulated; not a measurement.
{"formula": "AuNpI6", "space_group": "C2/m", "property": "magnetic ground state among collinear orders", "method": {"name": "r²SCAN+rVV10", "program": "dft", "known_error": "On compounds of Ce, Yb and the actinides in our tests, it told rightly whether a magnet has a net moment or is an antiferromagnet in 29 of 41, and gave moments to 30 of 43 that have no magnetic order."}, "notes": ["The moments are spins alone, and a site's is that within a sphere whose radius is about 0.4 of its atom's shortest bond.", "A label such as I1 counts that element's sites, in the structure's order.", "The values with spin–orbit coupling rest on a further run, with no atom moved and the spins started along c. All the others leave it out. A small change in an actinide's spin doesn't show that the coupling matters little.", "A partly filled 5f shell has several states in r²SCAN, and a calculation can end in one that is up to 0.1 eV per atom above the lowest, with another gap and another ranking of the magnetic orders.", "The moments on neptunium are the spins alone, without the orbital moment, which opposes the spin and is usually as large or larger. The real moments on neptunium, and their order, may be quite different, or they may vanish.", "Without a U, r²SCAN+rVV10 can turn an insulating oxide or halide with moments into a metal.", "r²SCAN+rVV10 can give a metal moments that are too large, or that the real one lacks, and can choose the wrong order."], "caution": "Some of these results are doubtful; see the notes after them.", "values": {"magnetic_order": "ferrimagnetic", "kind_of_order_is_decided_in_this_method": false, "net_moment_μB_per_formula_unit": 2.06, "magnetisation_T": 0.076, "site_moments_μB": {"Au": -0.26, "Np": 3.14, "I1": -0.08, "I2": -0.14}, "spin_polarisation_at_fermi_level_percent": null, "with_spin_orbit": {"sizes_of_spin_moments_μB": {"Au": 0.25, "Np": 2.98}, "net_spin_moment_μB_per_formula_unit": 2.03}, "without_it_on_the_same_k_points": {"sizes_of_spin_moments_μB": {"Au": 0.26, "Np": 3.14}, "net_spin_moment_μB_per_formula_unit": 2.08}, "list_of_orders": [{"order": "parallel spins on Np with Au opposed", "energy_meV_per_magnetic_atom": 0}, {"order": "spins opposed in all of the Np–Np pairs at 7.20 Å and none at 7.59 Å", "energy_meV_per_magnetic_atom": 2.0}, {"order": "spins opposed in half of the Np–Np pairs at 7.20 Å and all at 7.59 Å", "energy_meV_per_magnetic_atom": 3.4}, {"order": "spins opposed in 3/4 of the Np–Np pairs at 7.20 Å and none at 7.59 Å", "energy_meV_per_magnetic_atom": 23}]}, "structure": {"cell": {"a": 7.506, "b": 12.301, "c": 7.587, "beta": 114.72}, "sites": [["Au", "2a", 0, 0, 0], ["Np", "2d", 0, 0.5, 0.5], ["I", "4i", 0.2727, 0, 0.7318], ["I", "8j", 0.225, 0.1688, 0.2342]], "relaxed_in": "r²SCAN+rVV10", "starting_structure": "a calculated one from the Alexandria database"}, "ground_state": {"method": "r²SCAN+rVV10", "program": "dft", "energy_above_hull_meV_per_atom": 71}, "notes_on_the_results": {"notes": ["By their coarse meshes of k-points, the list's energies can be several meV off.", "The magnetic order is undecided, since the lowest states are too close to rank with confidence. One of them has opposed spins and no net moment, and the values are for another. The pairs that I bridges at over 140° are Au–I–Np at 6.35 Å (179°), all opposed.", "This is the lowest state found from 11 collinear starts. The list's distances and energies, per Np, are from rougher runs with fewer k-points, on the structure relaxed from parallel spins. With the full k-points, and relaxed only where that promised a gain, the best other state whose large spins aren't parallel lies 1.4 meV per Np higher. The list leaves out further states, from +28 up.", "The majority spin has a gap of 0.43 eV, with the Fermi level within 0.05 eV of its upper edge. r²SCAN puts the filled 5f levels of neptunium too high and the empty ones too low, which can close a gap, and then makes its magnetic order and spin polarisation unreliable.", "No value is given for the spin polarisation at the Fermi level, since the states vary too steeply with energy there for an average to describe them."]}}